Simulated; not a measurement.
{"formula": "RhIn2", "space_group": "P4/mmm", "property": "surface energy and work function", "of": {"face": "(1 0 0)", "termination": "half a plane of In, with RhIn at 2.29 Å beneath it as cut"}, "method": {"name": "r²SCAN on a slab", "program": "dft", "known_error": "In our r²SCAN tests, work functions were 0.2 eV too low on average and up to 0.7 (37 faces of 16 crystals), and five elements' mean surface energies within 21% of measurement; compounds' are untested."}, "notes": ["The surface stress is rough: in our test on one face of a metal, it went from 0.8 to 1.9 N/m with the mesh and the thickness.", "The cut leaves half of one plane on each side, and a face that ends in a whole plane can have very different values.", "The cut breaks 21.7 In–In (3.01 to 3.24 Å) and 14.5 Rh–In (2.74 Å) bonds per nm², for the two new faces together.", "The slab is bare and stoichiometric. A learned potential (PET-OMat) chose its cut and starting positions, from which r²SCAN relaxed it. A reconstruction may have been missed, and no other thickness was tried."], "structure": {"cell": {"a": 4.588, "c": 3.008}, "sites": [["Rh", "1a", 0, 0, 0], ["In", "2e", 0, 0.5, 0.5]], "relaxed_in": "r²SCAN", "starting_structure": "a calculated one, made by putting other elements into a structure from the Materials Project or the Crystallography Open Database and relaxing it with the learned potential PET-OMat", "slab": {"atoms": 18, "thickness_A": 13.8, "surface_cell": {"a": 4.59, "b": 6.02, "gamma": 90.0}}}, "values": {"surface_energy_J_per_m2": 0.87, "work_function_eV": 4.17, "tensile_surface_stress_averaged_over_directions_N_per_m": 2.0, "outer_atoms_move_out_from_slab_middle_A": {"In": -0.09}}, "ground_state": {"method": "r²SCAN", "program": "dft", "energy_above_hull_meV_per_atom": 17, "magnetic_order": "none"}, "notes_on_the_results": {"notes": ["Another cut of this face gives 0.84 J/m², as the mean of its two sides.", "The remaining notes are on the crystal's structure and ground state.", "The crystal's relaxation began in space group I4/mcm with 6 atoms in the primitive cell, and ended within 0.03 Å of the higher symmetry of space group P4/mmm."]}, "run_times": {"this_property": ["The learned potential PET-OMat, first guess at the structure, which DFT may not use (3 atoms): 6 s on 4 vCPUs (Intel Xeon).", "The learned potential PET-OMat, screening and relaxations of candidate slabs, 3 runs (at most 112 atoms): from 44 s (1 face) to 2.0 min (13 faces) on 16 vCPUs, summing to 3.5 min.", "r²SCAN relaxation in a fixed cell, 5 runs (cell with vacuum): from 14 s (15 atoms, 72 k-points, 4 steps) to 53 s (18 atoms, 48 k-points, 4 steps) on 16 vCPUs, summing to 2.5 min.", "r²SCAN single point, 5 runs (cell with vacuum): from 14 s (18 atoms, 100 k-points) to 60 s (15 atoms, 162 k-points) on 16 vCPUs, summing to 3.0 min.", "r²SCAN single point, 4 runs: from 31 s (3 atoms, 3,000 k-points) to 35 s (6 atoms, 1,620 k-points) on 4 vCPUs (Intel Xeon), summing to 2.2 min.", "Together these used 2.6 vCPU-hours.", "These runs were for 5 cuts of its faces together."]}}